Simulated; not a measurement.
{"fragment": "Ru(tmm)(CO)3", "formula": "RuC7H6O3", "covered_by": "O*, 15 in the cell, or 8.9 a nm²", "abbreviations": {"tmm": "trimethylenemethane, C4H6"}, "face": "Ru(10-15)", "about": "Part of a network of reactions for the thermal atomic layer deposition of Ru on itself. The slab was cut from the crystal at rev-vdW-DF2's lattice (a = 2.711, c = 4.276 Å), and is 7.2 Å thick, with its lowest 50% of atoms held. It has narrow (0001) terraces, between steps of both close-packed sorts. In rev-vdW-DF2's tests of this slab with Cl, CO and an adatom, a finer k-mesh than the energies' moved an energy of adsorption by up to 0.01 eV (0.6%), a wider cell (where the site was the same) by 0.01 eV (0.6%), and more held layers by 0.13 eV (7.0%), where the percentages are of those energies' mean size.", "method": "Plane-wave PAW DFT in our DFT code. rev-vdW-DF2 made the structures and vibrations, from starts that learned potentials proposed, and r²SCAN+rVV10, optB88-vdW and RPBE are single points on those structures. optB88-vdW is close kin to rev-vdW-DF2, so their agreement shows little. RPBE has no dispersion, so it binds large fragments too weakly, to the slab and to each other. A star marks what is adsorbed. Energies are electronic, with no zero-point energy unless they say so. PET-MAD ran with D3 dispersion. The slab is Ru100, with its lowest 50 atoms held, in a cell of 1.69 nm² by 27.5 Å, with a dipole correction. Its k-mesh is 2×2 shifted for structures and 2×2 shifted for energies, which are extrapolated from a Gaussian smearing of 0.2 eV. Each energy had a search for lower electronic states. rev-vdW-DF2's also tested for a magnet, and the other methods have spin only where it found one. In a bond or a structure the slab's atoms are marked (s) and the layer's (l), and z is from the slab's highest atom under the layer alone. Atoms count as bonded within 1.22 times the sum of their covalent radii plus 0.1 Å, and hollows of different stacking aren't told apart. Wavenumbers are with the slab held still, so by the reduced mass the stretch of a bond to one of its atoms is too low, by up to about half where that atom is much the lighter. The layer is held still too, so the stretch of a heavy atom's bond to one of its light atoms can be several times too low. The layer's copies are spectators, and whatever the equation names is added to them. Every structure has that same count, which stay whole on the slab but are arranged anew, and its energy is taken against the layer alone, as its own search arranged it, which needn't be the lowest way. What is added can squeeze the spectators into the rest of a small cell, which can cost more than on a wide face at this coverage. Only a metal atom that is added, bare or in a complex, may bond to spectators, and not if one of its ligands is their like. Any other bond to one counts as another species, and so as another step. Whether such a layer would form, or last at a process's temperature, isn't tested here.", "the_layer_alone_in_rev-vdW-DF2": {"copies_by_their_bonds": {"O to 3 Ru": 12, "O to 2 Ru": 3}}, "known_errors": ["Against 9 binding energies of H, O and small molecules on Ru, Rh and Ir, derived from measurements, the mean absolute error was 0.33 eV (29% of the mean size) in rev-vdW-DF2, 0.49 (43%) in r²SCAN+rVV10, 0.33 (29%) in optB88-vdW and 0.29 (25%) in RPBE. In rev-vdW-DF2, all of them were too strong. RPBE's error is mostly that of NH₃ and two alkanes, which it binds too weakly or not at all. In rev-vdW-DF2, 7 differences between them of over 0.2 eV (0.61 on average) were 25% off, and 100% had the right sign. So rev-vdW-DF2 missed our pass mark (0.2 eV and 25%, with differences under 50% off and 85% right in sign). Trends between faces are barely tested. No measured case had a halogen, a precursor or a large ligand, or was on Mo or a compound.", "In all 26 whole reactions that were checked against tabulated enthalpies (of metal halides, carbonyls and RuO₄), all four methods put the way from the gaseous precursor to the film too far uphill, by a mean 1.6 to 1.9 eV a molecule (47% to 57% of the mean size). Their spread doesn't show this error, and how it's shared among the steps is unknown.", "That check is of clean faces. Among spectators only two values were checked, water's binding among O on Ru and CO's barrier to burning among O on Rh (with 0.44 of a layer, against the measured 0.5), and the mean absolute error was 0.18 eV (20% of the mean size) in rev-vdW-DF2, 0.33 (37%) in r²SCAN+rVV10, 0.18 (21%) in optB88-vdW and 0.27 (30%) in RPBE. These are too few for a pass.", "A lower arrangement may exist. A fragment that is no step's reactant has seldom had such a start.", "Of 161 random states and tops on covered faces, a search twice as long from another seed found one lower by over 0.1 eV for 29 (18%), by 1.12 eV at most, and only a higher one for 25. It found one for 1 of the 2 that had none.", "In 14 random cases with no spin in the narrower cells, VASP's r²SCAN+rVV10 gave the saddles' heights over their two ends within 0.008 eV of this program's on average (1.0% of their mean size), and 0.04 eV at worst."], "search": "The learned potential PET-MAD relaxed 56 starts, and then 32 changes to the lowest. The starts brought the free molecule down onto the layer or into a hole in it, or took its poses from the clean face, so a lower form may lie behind a barrier. Another learned potential relaxed the lowest again. DFT relaxed 7 of the proposed structures. The given state is from one that was taken from the path of a step.", "reaction": "Ru(tmm)(CO)3(g) → Ru(tmm)(CO)3*", "its_energy_eV": {"covered": {"rev-vdW-DF2": -2.91, "r²SCAN+rVV10": -3.41, "optB88-vdW": -2.71, "RPBE": -0.08, "range": "3.33 eV, 146% of their mean size (0.70 eV without RPBE)", "signs": "agree"}, "clean": {"rev-vdW-DF2": -4.77, "r²SCAN+rVV10": -5.42, "optB88-vdW": -4.58, "RPBE": -2.24}}, "rise_from_the_clean_face_eV": {"rev-vdW-DF2": 1.86, "r²SCAN+rVV10": 2.02, "optB88-vdW": 1.87, "RPBE": 2.15, "range": "0.29 eV, 15% of their mean size (0.16 eV without RPBE)", "signs": "agree"}, "entrance": "PET-MAD pressed the molecule through the layer onto the slab and lifted it off in several ways, and DFT relaxed only the highest point of the lowest one or two, with the height of its centre held and springs that keep its bonds from stretching far, which can raise it. A point whose layer then moved by over 0.8 Å is passed over, so the easiest way in may be lower. It lay 3.6 Å from the slab, and at -0.38 eV against the free molecule in rev-vdW-DF2. So no clear barrier over the gas was seen, but the potential may hide one further in.", "in_rev-vdW-DF2": {"bonded": "Ru to 5 Ru; C to 1 Ru (×4); C to 2 Ru; O to 1 Ru", "bonded_on_the_clean_face": "Ru to 5 Ru; C to 1 Ru (×4); C to 2 Ru; O to 1 Ru", "bonds_to_the_slab_Å": {"Ru1–Ru(s)": [2.73, 2.77, 2.77, 2.84, 2.89], "C5–Ru(s)": [2.37], "C6–Ru(s)": [2.21], "C9–Ru(s)": [2.12], "C14–Ru(s)": [2.08, 2.26], "O15–Ru(s)": [2.18], "C16–Ru(s)": [2.05]}, "own_bonds_Å": {"Ru1–C2": 2.21, "C2–C5": 1.46, "C5–C6": 1.42, "C5–C9": 1.47, "Ru1–C12": 1.92, "C12–O13": 1.15, "Ru1–C14": 1.98, "C14–O15": 1.24, "Ru1–C16": 2.11, "C16–O17": 1.17}, "bader_charge_e": -0.54, "bader_charges_e": {"Ru1": 0.49, "C2": -0.14, "C5": -0.06, "C6": -0.14, "C9": -0.15, "C12": 0.99, "O13": -1.06, "C14": 0.51, "O15": -1.05, "C16": 0.8, "O17": -1.06}, "work_function_eV": {"the_layer_alone": 5.91, "with_it": 5.95}, "wavenumbers_cm-1": "55 73 101 103 122 126 140 170 182 197 225 302 314 344 349 360 379 396 410 424 443 453 467 472 495 571 620 700 753 760 857 918 962 1002 1027 1071 1113 1285 1340 1401 1432 1459 1494 1833 2023 2963 2993 3034 3040 3064 3118", "to_the_nearest_spectators_Å": ["H10–O(l) 2.51", "C9–O(l) 2.65", "C16–O(l) 2.67"], "structure_Å": "Ru1 0.00 0.00 0.82; C2 -0.14 1.46 2.48; H3 -1.20 1.66 2.68; H4 0.36 1.01 3.34; C5 0.54 2.66 1.98; C6 1.96 2.73 1.89; H7 2.57 1.95 2.35; H8 2.43 3.72 1.88; C9 -0.27 3.86 1.76; H10 -1.36 3.67 1.79; H11 0.02 4.71 2.39; C12 -1.17 -0.72 2.16; O13 -1.77 -1.13 3.05; C14 0.32 -1.90 0.37; O15 0.36 -2.97 0.98; C16 1.86 -0.39 1.73; O17 2.20 -0.65 2.83; Ru(s) -0.52 1.10 -1.66; Ru(s) 0.80 -1.31 -1.56; Ru(s) -1.81 -1.15 -0.88; Ru(s) 1.40 2.17 -0.18; Ru(s) 2.72 -0.21 -0.12; Ru(s) 0.22 4.53 -0.19; Ru(s) -0.51 -3.56 -0.93; O(l) -2.67 4.50 -0.19; O(l) 0.47 6.22 0.82; O(l) 4.33 -0.86 0.82"}, "doubts": ["Some of these results are doubtful; see the notes after them."], "notes_on_the_results": {"doubts": ["In rev-vdW-DF2 1 of 7 starts of Ru(tmm)(CO)3* didn't stay as they were. The lowest of those became Ru(tmm)(CO)2* + CO*, 0.33 eV above the given state, which may be short-lived.", "On PET-MAD 10 of 64 starts of Ru(tmm)(CO)3* on the clean face broke up, so it may split as it lands. Its state is only the lowest that stayed whole."]}, "run_times": ["a search for a fragment's layers with the learned potential PET-MAD (140 atoms): 4,876 s on 16 vCPUs (AMD EPYC).", "anneals by molecular dynamics, and relaxations with a learned potential, and not DFT (115 atoms): 141 s on one shared H100.", "relaxations with a learned potential, and not DFT, 2 runs (115 to 132 atoms): 1 to 2 s each on one shared H100.", "rev-vdW-DF2 relaxation of a slab in our DFT code, 12 runs (115 to 132 atoms): 202 to 1,692 s each on 16 vCPUs (AMD EPYC, Intel Xeon).", "rev-vdW-DF2 single point on a slab in our DFT code, with a search for lower electronic states, 5 runs (115 to 132 atoms): 100 to 1,797 s each on 16 vCPUs (AMD EPYC, Intel Xeon).", "a search for a fragment's poses with the learned potential PET-MAD (117 atoms): 899 s on 16 vCPUs (AMD EPYC).", "a search for a fragment's poses among spectators with the learned potential PET-MAD (132 atoms): 1,452 s on 16 vCPUs (AMD EPYC).", "r²SCAN+rVV10 single point on a slab in our DFT code, with a search for lower electronic states, 3 runs (115 to 132 atoms): 594 to 840 s each on 16 vCPUs (Intel Xeon).", "optB88-vdW single point on a slab in our DFT code, with a search for lower electronic states, 3 runs (115 to 132 atoms): 107 to 149 s each on 16 vCPUs (AMD EPYC, Intel Xeon).", "RPBE single point on a slab in our DFT code, with a search for lower electronic states, 3 runs (115 to 132 atoms): 87 to 135 s each on 16 vCPUs (AMD EPYC, Intel Xeon).", "rev-vdW-DF2 force constants of an adsorbate by finite differences in our DFT code, 3 runs (132 atoms): 2,380 to 3,042 s each on 16 vCPUs (Intel Xeon).", "rev-vdW-DF2 relaxation with a molecule's height held in our DFT code, with the learned potential PET-MAD choosing the steps (132 atoms): 522 s on 16 vCPUs (AMD EPYC)."]}